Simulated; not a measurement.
{"formula": "SrIn2", "space_group": "P6_3/mmc", "property": "Seebeck coefficient against doping and temperature", "of": {"carriers": "holes"}, "method": {"name": "Boltzmann equation at a constant relaxation time, on HSE06's bands with spin–orbit coupling, as our own script fitted them to its levels and r²SCAN's", "program": "The DFT code and BoltzTraP2 26.3.1", "known_error": "In our tests on five undoped semimetals at 300 K, it had the wrong sign in two, and missed the measured coefficients by 8 to 79 μV/K, while it gave another, Fe₂VAl, a false gap of about 1 eV. In later tests with the DFT code on ScAs and WSi₂, whose bands overlap by over 1 eV, it had the right signs, and missed their small coefficients by up to 7 μV/K. Our only test on a doped crystal whose bands overlap by over 0.1 eV in r²SCAN was Cu₃SbSe₄, which is really a semiconductor, and there it missed measured coefficients by up to 370 μV/K. Our checks add no k-points between the lines that a note describes, so a value can occasionally be off by several times what they show, above all where many bands cross near an edge, as in a supercell."}, "notes": ["Each mass is that of one parabolic band with as many holes and the same conductivity or Seebeck coefficient. Those are of the holes alone, and count the undoped crystal's own among them.", "The values without an axis are for grains of all orientations side by side.", "While one sign of carrier conducts, the coefficient depends on how the relaxation time changes with energy, and not on its length. The second set of values has scattering in proportion to the density of states, which in doped crystals missed measurements by more, nearly always falling short, and sometimes had the wrong sign. Among undoped semimetals it had the measured sign in CoSi, NbP, NbAs, TaAs and ScAs, but on r²SCAN's bands not in Fe₂VAl.", "Doping only moves the Fermi level in the static crystal's bands, which is crude at 10²¹ per cm³. Phonon drag and polarons are left out, and whether the crystal can be so doped or so heated isn't calculated."], "caution": "Some of these results are doubtful; see the notes after them.", "structure": {"cell": {"a": 5.038, "c": 8.136}, "sites": [["Sr", "2b", 0, 0, 0.25], ["In", "4f", "1/3", "2/3", 0.0471]], "relaxed_in": "r²SCAN", "starting_structure": "a calculated one from the Materials Project"}, "values": {"net_doping_per_cm3": [1e+18, 1e+19, 1e+20, 1e+21], "seebeck_coefficient_microvolt_per_K": {"300 K": [-22, -22, -18, 15], "600 K": [-39, -38, -30, 29], "900 K": [-52, -51, -41, 40]}, "seebeck_coefficient_with_scattering_by_density_of_states_microvolt_per_K": {"300 K": [-7, -7, -6, -3], "600 K": [1, 1, 6, -3], "900 K": [2, 3, 8, 0]}, "seebeck_coefficient_by_axis_microvolt_per_K": {"a": {"300 K": [-29, -29, -26, 14], "600 K": [-50, -50, -43, 26], "900 K": [-66, -65, -57, 33]}, "c": {"300 K": [12, 12, 14, 18], "600 K": [14, 15, 23, 36], "900 K": [12, 13, 25, 53]}}, "conductivity_over_relaxation_time_1e18_per_ohm_m_s": {"300 K": [54, 54, 49, 74], "600 K": [57, 57, 53, 74], "900 K": [63, 62, 59, 74]}, "conductivity_over_relaxation_time_by_axis_1e18_per_ohm_m_s": {"a": {"300 K": [68, 67, 59, 74], "600 K": [71, 70, 64, 74], "900 K": [77, 76, 71, 74]}, "c": {"300 K": [27, 27, 29, 75], "600 K": [30, 30, 31, 74], "900 K": [34, 34, 35, 74]}}, "undoped_seebeck_coefficient_microvolt_per_K": {"300 K": -22, "600 K": -39, "900 K": -52}, "undoped_seebeck_coefficient_with_scattering_by_density_of_states_microvolt_per_K": {"300 K": -6, "600 K": 1, "900 K": 2}, "undoped_seebeck_coefficient_by_axis_microvolt_per_K": {"a": {"300 K": -29, "600 K": -50, "900 K": -66}, "c": {"300 K": 12, "600 K": 14, "900 K": 12}}, "undoped_conductivity_over_relaxation_time_1e18_per_ohm_m_s": {"300 K": 54, "600 K": 57, "900 K": 63}, "undoped_conductivity_over_relaxation_time_by_axis_1e18_per_ohm_m_s": {"a": {"300 K": 68, "600 K": 71, "900 K": 77}, "c": {"300 K": 27, "600 K": 30, "900 K": 34}}, "undoped_carriers_of_each_sign_per_cm3": {"300 K": 2e+20, "600 K": 2.2e+20, "900 K": 2.6e+20}, "fermi_level_below_the_valence_band_top_eV": {"300 K": [0.46, 0.46, 0.49, 0.85], "600 K": [0.47, 0.47, 0.5, 0.84], "900 K": [0.48, 0.48, 0.51, 0.83]}, "conductivity_mass_in_electron_masses": {"300 K": [0.19, 0.19, 0.22, 0.38], "600 K": [0.21, 0.21, 0.23, 0.38], "900 K": [0.23, 0.24, 0.25, 0.39]}, "seebeck_mass_in_electron_masses": {"300 K": [0.13, 0.13, null, 0.5], "600 K": [0.25, 0.25, 0.27, 0.5], "900 K": [0.3, 0.31, 0.32, 0.51]}, "highest_power_factor_over_relaxation_time_1e10_W_per_m_K2_s": {"300 K": 1.7, "600 K": 6.4, "900 K": 12}, "doping_at_that_power_factor_per_cm3": {"300 K": 1e+21, "600 K": 1e+21, "900 K": 1e+21}, "seebeck_coefficient_at_that_power_factor_microvolt_per_K": {"300 K": 15, "600 K": 29, "900 K": 40}, "overlap_of_these_bands_eV": 0.64}, "ground_state": {"method": "r²SCAN", "program": "dft", "energy_above_hull_meV_per_atom": 0, "magnetic_order": "none"}, "notes_on_the_results": {"notes": ["The bands are r²SCAN's, corrected by a fit to HSE06's own levels at 50 k-points. Near the edges the fit misses a point that is left out of it by about 14 meV, on average.", "The bands have an overlap of 0.64 eV, against an overlap of 0.53 eV in r²SCAN with spin–orbit coupling. A narrow gap or an overlap can change much with the method, and these results with it.", "Within 0.3 eV of their top, the valence bands have maxima at Γ (one valley) and at a point near k = (0.05, 0.04, 0) (6 valleys, 0.22 eV lower). Here k is in the reciprocal axes of the conventional cell. Valleys with a barrier of under 15 meV between them count as one. Where two bands cross, the interpolation can make the crossing look like a valley.", "The sums count the calculated bands' states within 1.2 eV of the band edges, with BoltzTraP2's limit on the Fermi function's argument (fd._FD_XMAX) set to 60. For the second set, our script finds the mean squared velocity at each energy in bins of 0.005 meV, on up to eight randomly shifted k-meshes.", "BoltzTraP2 interpolated the bands from 2,044 k-points that symmetry leaves distinct, and misses further points near the edges by about 4 meV. The crystal's lattice planes lie up to 8.1 Å apart, so each k-point near a band edge was put on a line of 20 across the zone, at right angles to those planes. As a check, the sums were repeated with lines of half as many, and with a Fourier series that is smoother from one line to the next, and on a coarser mesh of the interpolated bands, each time with other random shifts. That changes the given tables of Seebeck coefficients and conductivities by 4% or less, with a coefficient's size taken as at least 86 μV/K and at most 500. Any that it changes by over 5%, or doesn't give, is null, as is an axis's coefficient wherever its conductivity is. So is any mass or power factor that rests on one, or itself changes by over 10%, or whose best doping isn't settled.", "If the real crystal has a gap, even HSE06 may leave it too narrow or closed, since the structure was relaxed without one, which can move the bonds that set it.", "The undoped crystal's own electrons and holes change the coefficient by 10 μV/K or more up to 10²⁰ per cm³ at 300 K, up to 10²⁰ at 600 K and up to 10²⁰ at 900 K, and the second set's often at heavier doping and lower temperature too. Those values, of which some even have their sign reversed, hang on the overlap, and on giving electrons and holes the same relaxation time.", "The undoped values hang on the overlap, and the coefficient above all on the assumption that electrons and holes have the same relaxation time. At 600 and 900 K the two sets disagree even in its sign, so the bands alone don't settle it.", "The highest power factor is sought among the dopings of 10¹⁷ to 10²¹ per cm³ that give the coefficient the carriers' own sign, and leave the Fermi level within 0.5 eV of the overlap. At 300, 600 and 900 K it is still rising at one of those limits. At 300, 600 and 900 K its coefficient is under 100 μV/K in size, so the carriers' own conduction of heat would leave a poor thermoelectric.", "The remaining notes are on the crystal's structure and ground state.", "Learned potentials relaxed some other structures of this formula and put them higher, and DFT didn't calculate them, so one may still be lower."]}, "run_times": {"this_property": ["r²SCAN+SOC single point with band energies, 18 runs (6 atoms, 320 k-points): from 7 s (bands at 9 k-points) to 52 s (bands at 174 k-points) on 16 vCPUs, summing to 8.9 min.", "Gaussian-process model of a hybrid's correction to the bands, 4 runs: 2 s each on 4 vCPUs (Intel Xeon), summing to 8 s.", "HSE06+SOC single point with band energies, 3 runs (6 atoms, 48 k-points, light settings): from 4.0 min (bands at 12 k-points) to 7.4 min (bands at 18 k-points) on 16 vCPUs (AMD EPYC), summing to 17 min.", "BoltzTraP2, band interpolation and Boltzmann transport, 4 runs (6 atoms, 11 bands): from 55 s to 2.0 min (both of those: 2,044 irreducible k-points) on 4 vCPUs (AMD EPYC), summing to 6.3 min.", "BoltzTraP2, band interpolation and search for valleys (6 atoms, 11 bands, 656 irreducible k-points): 27 s on 4 vCPUs (AMD EPYC).", "Together these used 7.5 vCPU-hours."]}}